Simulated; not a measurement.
{"formula": "TiFeRhAl", "space_group": "F-43m", "property": "phonon spectrum", "method": {"name": "harmonic phonons by finite displacements in r²SCAN", "program": "The DFT code for the forces and phonopy 4.13 for the interpolation, with our own scripts for the force constants and sums", "known_error": "In our tests of r²SCAN on insulators without moments, the highest optical frequency at Γ, without any longitudinal shift, was typically 1.3% from the measured one (91 crystals) and the entropy at 298 K 1.2% (62), with nine in ten within about 6 and 4%, but one soft polar mode was 30% too low."}, "notes": ["The force constants are from frozen waves at 8 distinct wavevectors, on a superlattice that is at least 16 Å across.", "The LO–TO splitting is from Born charges and ε∞ found by perturbation theory with r²SCAN.", "The optical frequencies at Γ are without the shift of the longitudinal modes.", "The sums over the modes are given whether or not the crystal survives to each temperature, and leave out anharmonicity and thermal expansion.", "An instability between the calculated wavevectors could be missed, as could a weak one to a uniform strain.", "The Debye temperature is that of a Debye spectrum with the same mean frequency, and can lie far from the usual one, which rests on the sound waves.", "The dispersion's lines are in the reciprocal axes of the conventional cell, and run from Γ up to the wave that doubles the primitive cell. A point with * is interpolated, which is least sure for the lowest branches, and can make a real mode imaginary. At ζ = 0 the longitudinal modes have their shift for that direction.", "The remaining notes are on the crystal's structure and ground state.", "In an intermetallic compound, boride, carbide or silicide of a transition metal, the gap in r²SCAN can be too wide as well as too narrow."], "values": {"has_imaginary_modes": false, "highest_frequency_cm-1": 424, "optical_frequencies_at_gamma_cm-1": [262, 262, 262, 273, 273, 273, 340, 340, 340], "highest_longitudinal_frequency_at_gamma_cm-1": 359, "frequencies_at_zone_boundary_cm-1": {"L": [156, 156, 205, 211, 211, 263, 274, 274, 306, 337, 337, 345], "X": [171, 171, 207, 218, 218, 236, 243, 243, 260, 352, 352, 424]}, "dispersion_cm-1": {"(ζ, 0, 0)": {"ζ = 0": [0, 0, 0, 262, 262, 263, 273, 273, 316, 340, 340, 359], "ζ = 1/4*": [59, 59, 98, 252, 252, 259, 269, 269, 310, 342, 342, 372], "ζ = 1/2": [114, 114, 172, 232, 232, 252, 265, 265, 285, 347, 347, 401], "ζ = 3/4*": [156, 156, 206, 217, 217, 248, 255, 255, 255, 350, 350, 419], "ζ = 1": [171, 171, 207, 218, 218, 236, 243, 243, 260, 352, 352, 424]}, "(ζ, ζ, 0)": {"ζ = 0": [0, 0, 0, 262, 262, 263, 273, 273, 316, 340, 340, 359], "ζ = 1/4*": [80, 82, 134, 244, 249, 253, 266, 276, 315, 338, 343, 364], "ζ = 1/2": [137, 149, 199, 217, 234, 243, 261, 269, 304, 336, 352, 364], "ζ = 3/4*": [167, 182, 192, 219, 226, 235, 248, 252, 278, 346, 356, 394], "ζ = 1": [171, 171, 207, 218, 218, 236, 243, 243, 260, 352, 352, 424]}, "(ζ, ζ, ζ)": {"ζ = 0": [0, 0, 0, 262, 262, 263, 273, 273, 316, 340, 340, 359], "ζ = 1/8*": [51, 51, 86, 256, 257, 257, 273, 273, 317, 340, 340, 360], "ζ = 1/4": [98, 98, 158, 243, 243, 244, 273, 273, 319, 339, 339, 355], "ζ = 3/8*": [136, 136, 197, 224, 224, 249, 273, 273, 314, 338, 338, 347], "ζ = 1/2": [156, 156, 205, 211, 211, 263, 274, 274, 306, 337, 337, 345]}}, "density_of_states": {"bin_width_cm-1": 25, "percent_of_modes": [0, 0, 0, 1, 2, 4, 9, 7, 12, 15, 18, 5, 2, 12, 9, 3, 1]}, "mean_frequency_cm-1": 255, "mean_frequency_by_element_cm-1": {"Ti": 268, "Fe": 235, "Rh": 193, "Al": 323}, "debye_temperature_of_the_mean_frequency_K": 489, "widest_gap_cm-1": 17, "branch_groups": [{"branches": 9, "range_cm-1": [0, 319], "kinetic_energy_percent": {"Fe": 32, "Rh": 32, "Ti": 28}}, {"branches": 3, "range_cm-1": [336, 424], "kinetic_energy_percent": {"Al": 74, "Ti": 17}}], "zero_point_energy_meV_per_atom": 47.4, "vibrational_free_energy_meV_per_atom": {"50 K": 47, "100 K": 46, "200 K": 36, "298 K": 17, "600 K": -81, "1000 K": -271}, "vibrational_entropy_J_per_K_mol_atoms": {"50 K": 0.6, "100 K": 4.4, "200 K": 14.5, "298 K": 22.6, "600 K": 38.9, "1000 K": 51.4}, "isochoric_heat_capacity_J_per_K_mol_atoms": {"50 K": 2.1, "100 K": 9.7, "200 K": 18.8, "298 K": 21.9, "600 K": 24.1, "1000 K": 24.6}, "isochoric_specific_heat_at_298_K_J_per_g_K": 0.374, "mean_on_site_force_constant_N_per_m": {"Ti": 214, "Fe": 189, "Rh": 245, "Al": 172}, "rms_displacement_along_one_axis_at_298_K_Å": {"Ti": 0.056, "Fe": 0.057, "Rh": 0.052, "Al": 0.063}, "rms_displacement_along_one_axis_at_0_K_Å": {"Ti": 0.038, "Fe": 0.037, "Rh": 0.031, "Al": 0.046}}, "structure": {"cell": {"a": 5.924}, "sites": [["Ti", "4a", 0, 0, 0], ["Fe", "4c", 0.25, 0.25, 0.25], ["Rh", "4d", 0.75, 0.75, 0.75], ["Al", "4b", 0.5, 0.5, 0.5]], "relaxed_in": "r²SCAN", "starting_structure": "a calculated one from the Open Quantum Materials Database"}, "ground_state": {"method": "r²SCAN", "program": "dft", "energy_above_hull_meV_per_atom": 0, "magnetic_order": "none"}, "notes_on_the_results": {"notes": ["The zone's boundary is listed only where a wave doubles the cell. The softest mode there has 78% of its kinetic energy on Rh and 17% on Ti, and moves the atoms mostly across the wavevector. Rh moves furthest."]}, "run_times": {"this_property": ["r²SCAN single point, 5 runs (4 atoms, 1,024 k-points): 9 to 32 s each on 4 vCPUs (AMD EPYC), summing to 2.2 min.", "r²SCAN single point, 27 runs: from 12 s (8 atoms, 512 k-points) to 41 s (16 atoms, 256 k-points) on 16 vCPUs (AMD EPYC), summing to 13 min.", "r²SCAN DFPT permittivity and Born charges with their ground state (4 atoms, 9×9×9 k-mesh, 14×14×14 k-mesh for the density and further k-points of its own for the field's response): 60 s on 4 vCPUs (AMD EPYC).", "phonopy, phonon spectrum and thermal properties from given force constants (4 atoms): 2 s on 4 vCPUs (Intel Xeon).", "phonopy, phonon density of states from given force constants (4 atoms): 2 s on 4 vCPUs (Intel Xeon).", "phonopy, phonon dispersion from given force constants (4 atoms): 2 s on 4 vCPUs (Intel Xeon).", "Together these used 3.7 vCPU-hours."]}}